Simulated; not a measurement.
{"formula": "IrZn3", "space_group": "I4/mmm", "property": "orbital make-up of the electronic states", "method": {"name": "r²SCAN, with Löwdin's projections of the states", "program": "our DFT code", "known_error": "In our tests on 61 crystals, our DFT code and VASP agreed within 0.05 eV on a centre and 1 point on a share nine times in ten, but another choice of orbitals often changes a share by 10 to 60% of itself, and typically moves a centre by 0.1 eV, or by 0.3 for an early metal's d and 0.7 for a metal's p."}, "notes": ["Our DFT code projects the states on free atoms' orbitals, made orthogonal by Löwdin's method, and our own script averages over energy, so counts and shares are approximate.", "A shell's centre is the mean energy of the middle 80% of its filled states, over all its element's atoms, and its marks are the means around their 10% and 90% points. Its count includes its share of the bonds, so a formally empty shell has one too.", "In our tests against measurement (in arXiv:1505.05245 and arXiv:2007.11150), r²SCAN put the d states of Zn and Cd 1.6 to 3.2 eV too high.", "Energies are from the Fermi level, and states are counted down to −12 eV, or −17 for Zn 3d. A shell may have gaps between its marks, so its centre is a mean and needn't be a level. Weight in a distant band can pull a mark far out, and the centre too.", "Densities of states are of both spins, and are converged to about 5%, except beside narrow peaks and in dips. Those at the Fermi level are averaged over about 0.1 eV, so beside a steep edge they take in its tail.", "These states are calculated without spin–orbit coupling, which would split Ir 5d."], "caution": "Some of these results are doubtful; see the notes after them.", "values": {"filled_shells": {"Ir 5d": {"electrons_per_atom": 8.6, "centre_eV": -2.51, "lower_mark_eV": -5.6, "upper_mark_eV": -0.9}, "Zn 3d": {"electrons_per_atom": 10.0, "centre_eV": -7.42, "lower_mark_eV": -8.1, "upper_mark_eV": -6.7}}, "states_at_the_fermi_level_per_eV_per_atom": 0.31, "mean_states_per_eV_per_atom_in_ranges_from_the_fermi_level": {"−1.5 to 0 eV": 0.5, "−0.3 to 0 eV": 0.33, "0 to 0.3 eV": 0.27, "0 to 1.5 eV": 0.22}, "shares_at_the_fermi_level_percent": {"Ir 5d": 35, "Zn 3d": 2, "the rest": 63}, "states_at_the_fermi_level_per_eV_per_atom_of_its_element": {"Ir 5d": 0.43, "Zn 3d": 0.008}}, "structure": {"cell": {"a": 3.675, "c": 8.043}, "sites": [["Ir", "2a", 0, 0, 0], ["Zn", "2b", 0, 0, 0.5], ["Zn", "4d", 0, 0.5, 0.25]], "relaxed_in": "r²SCAN", "starting_structure": "a calculated one from the Materials Project"}, "ground_state": {"method": "r²SCAN", "program": "our DFT code", "energy_above_hull_meV_per_atom": 13, "magnetic_order": "none"}, "notes_on_the_results": {"notes": ["Within 1.5 eV of the Fermi level the density of states, per eV and atom and averaged over about 0.1 eV, is highest (0.78) at −0.80 eV. It stays above half of that from −1.48 to −0.38 eV. Within 1.5 eV of the Fermi level it is lowest (0.18) at the upper end of that range.", "The rest of the states lies in shells that aren't named, such as most elements' outer s, or in no orbital, as between the atoms. At the Fermi level it is so large that the named shells are a poor description. Most metals' empty p shells aren't projected on, so their neighbours' counts and shares take in part of that weight."]}, "run_times": {"this_property": ["Our DFT code, r²SCAN single point with density of states (4 atoms, 11×11×11 k-mesh, 20×20×20 k-mesh for the density of states): 22 s on 4 vCPUs (AMD EPYC)."]}}